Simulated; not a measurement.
{"formula": "Sr2FeTaO6", "space_group": "P2_1/c", "property": "barrier to an ion's migration", "of": {"ion": "O", "charge": -2, "mechanism": "vacancy", "path": "the easiest"}, "method": {"name": "HSE06 in a supercell, on paths from nudged elastic bands in the learned potential PET-OMat", "program": "The DFT code, with UPET 0.3.1 and ASE 3.30 for the paths", "known_error": "In our tests on 21 barriers of charged defects in insulators, nearly all of them vacancies, HSE06 missed the measured one by 0.16 eV on average and was too low in 17, where r²SCAN missed by 0.13 eV; none of those tests was on a magnet."}, "notes": ["The barrier is the least energy, above the lowest form of one isolated vacancy, at which the hops that were found join into an endless path. The energy to make the vacancy, its binding to other defects, and zero-point motion are left out.", "The potential's own figures and the size corrections come from structures that the learned potential PET-OMat relaxed and DFT didn't. The potential was trained on PBE, and has no notion of charge.", "Each energy has its own size correction, for the strain between the defect and its periodic copies, which the potential finds in a cell of 320 atoms. By a sum over point charges, the charge's interaction with its copies makes the barrier too high by about 0.5 eV divided by the static permittivity, which wasn't calculated.", "HSE06 samples the supercell's whole zone with one special k-point.", "The limiting hop is that of DFT's path, and needn't be the one that sets the potential's own barrier.", "An element's sites are numbered in the order in which the structure lists them.", "The search follows a limited number of forms and hops, and can miss a lower path.", "Fixed settings of the search for hops, unless a run says otherwise: BFGS relaxes the defect's forms to 0.015 eV/Å or for 150 steps, whichever comes first. Each hop is first relaxed halfway along, in up to 5 of the roomiest ways past the atoms in between. Only hops that may bear on a barrier, and a few more, get a band, by one of those ways. Another way gets one only if its middle lies below that band's top, so a lower way can be missed. A band starts with 5 to 9 images between its ends, and has springs of 1 eV/Å² and the improved tangent. FIRE moves it to 0.3 eV/Å or for 25 steps, and then, with its top image climbing and looser limits for the others, to 0.04 eV/Å or for 80 steps. A band that passes a resting place is split there. A top image that hasn't settled is then moved on its own, by BFGS. A hop is given up if its ends relax to other places, if over 0.12 eV/Å is left on its top image, or if an atom jumps over 2.2 Å between images. In a larger cell BFGS relaxes each form and saddle to 0.01 eV/Å or for 110 steps, with a saddle kept from moving along its unstable mode, or along its band if none is found. It counts as lost there if its fastest atom's distance to one of its 4 nearest neighbours changes by over 0.3 Å. Any band still running 120 minutes into the search is stopped, and so is any relaxation at 180 minutes.", "Fixed settings of the denser bands in PET-OMat: up to 12 hops that still have no saddle, and may decide the easiest path or the barrier that was asked for, get such bands from two starts, and keep the lower. Those have 7 to 35 images between their ends, whatever number the run has set, and springs of 5 eV/Å². FIRE moves them whole for up to 250 steps, and only then do their top images climb, by BFGS. They are given up 220 minutes into the search, and in this potential the search's other two limits on time are 180 minutes longer than usual.", "Fixed settings of DFT's correction of a hop: it takes up to 10 quasi-Newton steps, which start from the potential's force constants and move no atom over 0.2 Å. They end once the next is predicted to change the energy by under 0.02 eV, or 0.06 after the last that is allowed, and that change is added. A saddle whose first forces reach 0.15 eV/Å (rms) is also tested by a step off it, if any step is left. HSE06 takes its own such steps after the semilocal functional's, from that one's geometry and force constants wherever it has settled the cell.", "The values leave out spin–orbit coupling.", "The remaining notes are on the crystal's structure and ground state.", "In our tests on oxides, the gap in r²SCAN with a U missed measured ones by 0.5 eV on average, and was about as often too wide as too narrow.", "r²SCAN+U can choose the wrong magnetic order, or give one to a crystal that really has none."], "caution": "Some of these results are doubtful; see the notes after them.", "values": {"barrier_eV": 0.78, "path_crosses_the_crystal": "along b", "hops_calculated_in_DFT": [{"between": "O1 and O2", "length_Å": 2.84, "direction": "in the ab plane", "saddle_above_the_lowest_form_eV": 0.78}, {"between": "O3 and O1", "length_Å": 2.86, "saddle_above_the_lowest_form_eV": 0.79}, {"between": "O3 and O1", "length_Å": 2.86, "saddle_above_the_lowest_form_eV": 0.79}, {"between": "O3 and O2", "length_Å": 2.86, "saddle_above_the_lowest_form_eV": 0.8}, {"between": "O1 and O2", "length_Å": 2.88, "saddle_above_the_lowest_form_eV": 0.8}, {"between": "O3 and O2", "length_Å": 2.85, "saddle_above_the_lowest_form_eV": 0.8}], "energy_above_the_lowest_form_eV": {"O3": 0.0, "O1": 0.0, "O2": 0.02}, "neighbours_of_the_moving_ion": {"at_the_limiting_saddle": "1 Fe at 1.83 Å and 2 Sr at 2.35 to 2.42 Å", "nearest_other_atom_there": "O at 2.76 Å", "nearest_Fe_there_had_they_not_moved": "1.73 Å", "nearest_Fe_when_it_is_on_its_lattice_site": "1 at 2.02 Å"}, "size_correction_in_the_barrier_eV": -0.07, "by_the_learned_potential_alone": {"barrier_eV": 0.99, "energies_along_the_limiting_hop_without_size_correction_eV": [0.02, 0.24, 0.83, 1.08, 0.77, 0.2, 0.02], "limiting_hop_bows_by_Å": 0.2}}, "structure": {"cell": {"a": 5.634, "b": 5.613, "c": 9.724, "beta": 125.41}, "sites": [["Sr", "4e", 0.2473, 0.0087, 0.7497], ["Fe", "2a", 0, 0, 0], ["Ta", "2d", 0.5, 0, 0.5], ["O", "4e", 0.2141, 0.2343, 0.4748], ["O", "4e", 0.2408, 0.7386, 0.4746], ["O", "4e", 0.3012, 0.0034, 0.2525]], "relaxed_in": "r²SCAN+U (U = 2.5 eV on Fe)", "starting_structure": "a calculated one from the Materials Project"}, "ground_state": {"method": "r²SCAN+U", "program": "dft", "energy_above_hull_meV_per_atom": 0, "magnetic_order": "antiferromagnetic"}, "notes_on_the_results": {"notes": ["The supercell has 80 atoms and repeats every 11.2 Å, with the crystal's lattice held. The vacancy is made by removing O²⁻, against a uniform background charge, so no polaron goes with it. The lattice is r²SCAN+U's, and HSE06's own could give another barrier. The potential has no notion of charge, so its own energies may be those of another charge.", "As the potential relaxes it, without DFT, the vacancy is lowest at O3. It is 0.03 eV higher at O1 and 0.03 eV higher at O2.", "The path also needs 2 other kinds of hop, with lower saddles, which this calculation left to the potential.", "For comparison, r²SCAN+U by the DFT code puts the limiting saddle 0.85 eV above the same form of the vacancy, with the same correction for the cell's size, where HSE06 has 0.78.", "The supercell's net moment is 0.0 μB with the vacancy at rest, and 0.0 at the saddle. Each was started from one pattern of spins, and other states of the spins or orbitals, which weren't searched, could shift the barrier.", "On the vacancy as r²SCAN+U had relaxed it, HSE06 found forces of 0.12 eV/Å (rms), and took 1 step, which moved atoms by up to 0.05 Å. On the saddle as r²SCAN+U had relaxed it, HSE06 found forces of 0.07 eV/Å (rms), for which the change from relaxing, under 0.02 eV, was only estimated.", "Of 22 candidate hops, the potential has a finished band for 12. With no correction for the cell's size, it has the limiting hop's top at 1.08 eV. The lowest hops that this calculation left to the potential are one from O3 to O1, of 2.81 Å, with its top at 0.24 eV; one from O1 to O2, of 2.79 Å in the ab plane, at 0.25 eV; one from O1 to O2, of 2.82 Å, at 0.30 eV. Those with no finished band include one from O1 to O2, of 3.56 Å along [101], whose roughly relaxed middle lies at 2.16 eV.", "HSE06's barrier was sought only for the easiest path. In the semilocal functional, the easiest path takes 0.85 eV, and joining hops into one network in all three directions takes 0.86 eV, by a calculation that rests partly on structures which only the potential relaxed.", "To the potential this lattice is stretched, with a mean tension of 1.1 GPa, which can shift its own values. PET-OMat learned the oxides and fluorides of Fe with a Hubbard U. PET-OMat takes no spins as input, and learned mostly from parallel ones.", "In the supercell the potential has 1.06 eV for the saddle that limits its own easiest path, and on the same structures, with no atom moved, a second potential, MACE-MPA-0, has 1.17 eV."]}, "run_times": {"this_property": ["PBEsol+U single point (40 atoms, 9 k-points, spin-polarised): 24 s on 4 vCPUs (AMD EPYC).", "HSE06 single point, 14 runs (spin-polarised): from 18 s (40 atoms, 2 k-points) to 1.7 min (79 atoms, 1 k-point, charged cell) on 16 vCPUs, summing to 19 min.", "r²SCAN+U single point, 41 runs (spin-polarised): from 19 s (40 atoms, 2 k-points) to 71 s (79 atoms, 1 k-point, charged cell) on 4 vCPUs (AMD EPYC), summing to 32 min.", "The learned potential PET-OMat, relaxations and nudged elastic bands for a vacancy's hops, then single points of the smaller cell in MACE-MPA-0 (79 atoms, at least 12 paths, minima and saddles relaxed again with 319 atoms): 9.2 min on 16 vCPUs (AMD EPYC).", "The learned potential PET-OMat, finite-difference Hessian to precondition DFT's steps, 9 runs (79 atoms): 41 to 48 s each on 4 vCPUs (Intel Xeon), summing to 6.6 min.", "Together these used 10 vCPU-hours."]}}